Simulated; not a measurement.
{"formula": "Sr6TeSe2S3", "space_group": "C2/m", "property": "electronic permittivity and Born charges", "method": {"name": "HSE06 perturbation theory, with the ions held, on the structure from r²SCAN+rVV10", "program": "dft", "known_error": "In our tests of HSE06 on 19 crystals without moments, the electronic permittivity was typically 2% from the measured one, and at worst 35% too low."}, "notes": ["The indices and the reflectance, at normal incidence, hold well below the gap and above the vibrations, and the polarisability is by Clausius and Mossotti's relation. A single permittivity is a mean over directions, and the single index and the reflectance follow from the mean electronic permittivity. The principal indices are listed lowest first, and the birefringence is their spread.", "Tensors have x along a and y in the plane of a and b, and a Born tensor is that of the atom at its site's listed position, with a row for each direction of the field. An element's sites are numbered in the structure's order.", "The structure's stability wasn't tested in HSE06.", "The values leave out spin–orbit coupling.", "The remaining notes are on the crystal's structure and ground state.", "The gap in r²SCAN+rVV10 is typically 20 to 30% too narrow, by our tests.", "With spin–orbit coupling a gap in r²SCAN+rVV10 is usually too narrow, so it needn't be nearer the real one than the gap without."], "caution": "Some of these results are doubtful; see the notes after them.", "values": {"electronic_permittivity": 4.58, "refractive_index": 2.14, "principal_refractive_indices": [2.133, 2.141, 2.144], "birefringence": 0.011, "reflectance_below_the_gap": 0.132, "electronic_polarisability_Å3_per_formula_unit": 46.5, "electronic_permittivity_tensor": [[4.56, 0, 0.01], [0, 4.6, 0], [0.01, 0, 4.57]], "born_charges_e": [{"site": "Sr1", "mean": 2.38, "tensor": [[2.37, 0, -0.01], [0, 2.36, 0], [-0.01, 0, 2.4]]}, {"site": "Sr2", "mean": 2.35, "tensor": [[2.42, 0, 0.02], [0, 2.32, 0], [0.02, 0, 2.32]]}, {"site": "Sr3", "mean": 2.35, "tensor": [[2.3, 0, -0.03], [0, 2.37, 0], [-0.03, 0, 2.37]]}, {"site": "Te", "mean": -2.12, "tensor": [[-2.07, 0, 0.01], [0, -2.15, 0], [0.01, 0, -2.12]]}, {"site": "Se", "mean": -2.32, "tensor": [[-2.33, 0, -0.02], [0, -2.31, 0], [-0.03, 0, -2.32]]}, {"site": "S1", "mean": -2.47, "tensor": [[-2.38, 0, 0.06], [0, -2.51, 0], [0.06, 0, -2.53]]}, {"site": "S2", "mean": -2.46, "tensor": [[-2.53, 0, 0.01], [0, -2.41, 0], [0.01, 0, -2.44]]}]}, "structure": {"cell": {"a": 19.126, "b": 4.38, "c": 8.785, "beta": 103.4}, "sites": [["Sr", "4i", 0.1659, 0, 0.5874], ["Sr", "4i", 0.1728, 0, 0.0819], ["Sr", "4i", 0.4981, 0, 0.2666], ["Te", "2a", 0, 0, 0], ["Se", "4i", 0.3329, 0, 0.6651], ["S", "2c", 0, 0, 0.5], ["S", "4i", 0.3334, 0, 0.1686]], "relaxed_in": "r²SCAN+rVV10", "starting_structure": "a calculated one from the Alexandria database"}, "ground_state": {"method": "r²SCAN+rVV10", "program": "dft", "energy_above_hull_meV_per_atom": 27, "magnetic_order": "none"}, "notes_on_the_results": {"notes": ["Those differ slightly, which adds to the error of any difference between the runs, and can by itself fail a check.", "The field's k-mesh was a little too coarse. So HSE06's response is corrected by two thirds of the change that r²SCAN shows from that mesh to a converged one, since HSE06's electronic permittivity changed by about that share in our tests. Uncorrected, the mean electronic permittivity is 4.50."]}, "run_times": {"this_property": ["HSE06 single point (12 atoms, 15 k-points): 18 s on 16 vCPUs (Intel Xeon).", "HSE06 DFPT permittivity and Born charges with their ground state (12 atoms, 15 k-points): 18 min on 16 vCPUs (Intel Xeon).", "r²SCAN DFPT permittivity and Born charges with their ground state (12 atoms, 15 k-points): 62 s on 16 vCPUs (Intel Xeon).", "r²SCAN DFPT permittivity and Born charges with their ground state (12 atoms, 36 k-points, further k-points of its own for the field's response): 54 s on 16 vCPUs (AMD EPYC).", "Together these used 5.4 vCPU-hours."]}}